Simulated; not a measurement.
{"formula": "Rb2Al2V2O9", "space_group": "P-1", "property": "spin–orbit splittings at the band edges", "method": {"name": "r²SCAN with spin–orbit coupling", "program": "dft", "known_error": "In our tests on 11 semiconductors with no atom heavier than tellurium, r²SCAN's split-off energies were typically 5% under the measured ones (in Carrier and Wei, arXiv:cond-mat/0403409), while its gaps are usually too narrow, and its spin splittings have had only one test against measurement (Sakano et al., arXiv:1205.3005)."}, "notes": ["The bands, and so the gap, were made self-consistent with spin–orbit coupling, with no atom moved.", "The crystal has an inversion, which with time reversal keeps every level twofold, so no band's spins are split.", "Coordinates of k are in the reciprocal axes of the conventional cell.", "The remaining notes are on the crystal's structure and ground state.", "In a chromate or an alkali metal's vanadate, the gap in r²SCAN can be too wide, as four were by 15 to 23% in our tests."], "structure": {"cell": {"a": 5.128, "b": 7.441, "c": 7.534, "alpha": 97.57, "beta": 107.45, "gamma": 108.87}, "sites": [["Rb", "2i", 0.2006, 0.814, 0.6641], ["Al", "2i", 0.1688, 0.2279, 0.9759], ["V", "2i", 0.3666, 0.6623, 0.2354], ["O", "1a", 0, 0, 0], ["O", "2i", 0.0496, 0.7089, 0.2173], ["O", "2i", 0.2816, 0.4102, 0.1895], ["O", "2i", 0.3942, 0.2253, 0.5476], ["O", "2i", 0.5068, 0.7588, 0.0701]], "relaxed_in": "r²SCAN", "starting_structure": "a calculated one from the Open Quantum Materials Database"}, "values": {"r²SCAN_gap_without_the_coupling_eV": 3.85, "r²SCAN_gap_with_the_coupling_eV": 3.85, "valence_top_at": "zone-boundary point k = (−0.5, 0.5, 0.5)", "conduction_bottom_at": "near k = (0.5, −0.08, 0.08)", "valence_spin_splitting_meV": 0, "valence_spin_splitting_coefficient_α_eV_Å": 0, "conduction_spin_splitting_meV": 0, "conduction_spin_splitting_coefficient_α_eV_Å": 0}, "ground_state": {"method": "r²SCAN", "program": "dft", "energy_above_hull_meV_per_atom": 31, "magnetic_order": "none"}, "notes_on_the_results": {"notes": ["Without the coupling, neither edge is a threefold level that lies clear of the other bands, so no split-off energy is given."]}, "run_times": {"this_property": ["r²SCAN+SOC single point with band energies (15 atoms, 45 k-points, with a search for the band edges over many further k-points): 15 s on 16 vCPUs (Intel Xeon)."]}}